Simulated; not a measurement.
{"formula": "MgGaF5", "space_group": "C222_1", "property": "point defect", "of": {"defect": "interstitial H"}, "method": {"name": "HSE06 supercell at one k-point, with the atoms held where r²SCAN left them after a search in PBEsol, and corrected for its size", "program": "VASP 6.6.1, with our DFT code for the band gap and the permittivities, and pydefect 0.10.1 for the correction", "known_error": "Hydrogen's levels were 0.09 eV from measured ones on average in eight semiconductors, though in wide gaps it came out deep where a shallow state is also seen."}, "notes": ["Charges from +1 to −1 were calculated, in a supercell of 84 atoms whose images lie 10.0 Å apart. There, at one mean-value k-point, away from Γ, VASP relaxed eleven defect structures with PBEsol, and then, with r²SCAN, the best at each charge that the defect held. A relaxation stops, often at its first step in the second functional, once it is predicted to gain under 4 meV more in the first or 8 meV in the second, and that gain is counted. One that runs out of steps may have up to 50 meV left. The size correction (after Kumagai and Oba) uses a static permittivity of 5.5 to 6.5 by axis.", "Only its likeliest places were calculated, so a lower one may have been missed. Only the nearest neighbours are listed, so longer bonds may be left out.", "The remaining notes are on the crystal's structure and ground state.", "The gap of a halide in r²SCAN is typically 25 to 35% too narrow, by our tests."], "caution": "Some of these results are doubtful; see the notes after them.", "structure": {"cell": {"a": 4.744, "b": 14.141, "c": 4.575}, "sites": [["Mg", "4b", 0, 0.1887, 0.25], ["Ga", "4b", 0, 0.4083, 0.25], ["F", "4a", 0.6626, 0, 0], ["F", "8c", 0.1716, 0.3026, 0.0338], ["F", "8c", 0.1953, 0.1018, 0.9973]], "relaxed_in": "r²SCAN", "starting_structure": "a calculated one, made by putting other elements into a structure from the Materials Project or the Crystallography Open Database and relaxing it with the learned potential PET-OMat"}, "values": {"host_band_gap_eV": 8.34, "stable_charges": [1, -1], "transition_levels": [{"charges": "+1/-1", "above_valence_band_eV": 6.63, "below_conduction_band_eV": 1.7}]}, "ground_state": {"method": "r²SCAN", "program": "our DFT code", "energy_above_hull_meV_per_atom": 17, "magnetic_order": "none"}, "notes_on_the_results": {"notes": ["VASP then ran HSE06 on three of the defect's structures and on the perfect cell, with the atoms held. Those are the states that were stable in r²SCAN or might become so, and the hybrid hasn't tested any other charge. The valence-band top is the perfect cell's highest level, moved by r²SCAN's step from its k-point to the true top, and the gap of 8.3 eV is HSE06's by our DFT code.", "As the Fermi level rises through the gap, the defect's charge goes from +1 to −1. (+1/−1) lies 6.63 eV above the valence-band top and 1.70 eV below the conduction-band bottom. It takes more than one electron at once (negative U), and there the charge 0 lies 0.67 eV higher.", "Counting from the valence-band top, the study from r²SCAN's energies, in the same gap, has (+1/−1) at 6.51 eV.", "At a charge of +1, it has 1 F at 1.07 Å. At a charge of −1, it has 1 Ga at 1.54 Å, and one F atom has moved 1.1 Å away from it.", "HSE06 often makes so wide a gap too narrow, by a few tenths of an eV or, in the widest, by over 2 eV, so levels may lie further from one edge or both than is given, and one just inside the true gap may be missed."]}, "run_times": {"this_property": ["Our DFT code, r²SCAN single point (14 atoms, 75 k-points): 11 s on 4 vCPUs (Intel Xeon).", "Our DFT code, HSE06 single point (14 atoms, 36 k-points): 16 s on 16 vCPUs (AMD EPYC).", "Our DFT code, r²SCAN single point with band energies (14 atoms, 144 k-points, bands at 4 k-points): 12 s on 4 vCPUs (AMD EPYC).", "Our DFT code, r²SCAN DFPT Γ-point phonons, permittivity and Born charges with their ground state (14 atoms, 75 k-points, further k-points of its own for the field's response): 27 s on 16 vCPUs (AMD EPYC).", "pydefect, finite-size charge corrections, 13 runs: 2 to 3 s each on 4 vCPUs (AMD EPYC), summing to 32 s.", "Its runs, timed or not, include those on the perfect crystal, and the semilocal search for the defect's structures."]}}